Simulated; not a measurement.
{"series": "O K edges: added H atoms in amorphous In–Ga–Zn oxides with Ga:Zn = 1:1", "what_changes": "In's share of the cations, and the rate of cooling where the members' names differ in it", "about": "These values are gathered from the members' own records, and the series may have further members that aren't given here. A pair of members is compared in the methods that have both. The methods disagree on it if two put it in opposite orders, each by more than any stated margin, and it's otherwise too close to tell if one is within that margin. Signs are counted likewise. A percentage is null where the mean size is within the margin. Agreement between methods doesn't show that they're right.", "quantities": [{"quantity": "the mean over a film of the change from the perfect film in the edge of a hydroxyl's O at charge +1, in eV", "methods_and_checks": ["Plane-wave PAW DFT in VASP 6.6.1, with the potentials In_d, Ga_d_GW, Zn, O and H, at 450 eV, in a periodic amorphous cell of about 72 metal atoms, made self-consistent at the one k-point (¼, ¼, ¼). Each run begins with a rough one in PBEsol, which in a charged cell gives a BRMIX warning, as it starts from neutral atoms. Every run is a single point at a structure that r²SCAN relaxed in our DFT code, in a cell that a learned potential had quenched. A defect's structure is a minimum from a search about one site. It needn't be the lowest there, nor its charge the stable one. The cell has one defect for about 100 O, and a uniform background cancels any charge. Its O are matched to the perfect film's by the least movement, which also names any vacant site, and a distance from the defect is from the nearest of that site and its H. The O K edge is the absorption of X-rays by one O's 1s electron, in the dipole approximation, as the mean of three polarisations. The cell is made self-consistent, without spin, with a whole 1s electron or half of one taken from that O and from the cell, in the meta-GGA r²SCAN or LAK. With that density held, the empty levels are found at four special k-points. A line's energy is its level, plus the cost in total energy of the whole hole in the same functional, plus one constant for each method, which puts crystalline ZnO's highest peak at 537.6 eV, the median of seven published spectra, which span 1.1 eV. Lines are Gaussians, 1 eV wide at half height, and there are no vibrations or excitations of a second electron. Everything is for 528 to 548 eV. The edge is where the cross-section first reaches 0.25 Mb, the mean energy is weighted by it, and a peak is a maximum that stands out by 3% of the highest. An initial-state shift is the depth of r²SCAN's 1s level with no hole, less the mean in the perfect cell. For that, the levels of the half of the atoms that lie furthest from the defect are aligned with the perfect cell's. The O is the hydroxyl's, or at a vacancy the one within 4 Å whose level the vacancy changes most, up or down. It's compared with the O at the same site of the perfect film. A film's spectrum would be the mean over all its O. The initial-state shifts aren't corrected for the charged defect's periodic images or background. In, Ga and Zn count as bonded to O within 2.65, 2.35 and 2.5 Å, and to H within 2.45, 2.2 and 2.25, and H to O within 1.3. At three sites in r²SCAN with a whole hole, a 3×3×3 mesh in place of the four k-points changed the cross-section by 1% on average, and moved the edge and peaks by at most 0.1 eV, though a faint peak can come or go. No larger cell was tried, and no second code has repeated a spectrum. Six measured peaks of crystalline β-Ga₂O₃, In₂O₃ and Mg(OH)₂ were compared with our nearest ones. On the scale that we had fixed beforehand, from the highest peaks of ZnO and MgO, r²SCAN's with a whole hole were 1.0 eV off on average, or 30% of the peaks' spacing, which misses our bar of 15%. That matched different peaks of MgO, so after seeing the spectra we set the scale here on ZnO alone. On it the miss is 0.5 eV (15%) with a whole hole in either functional, which is no fresh test. Half a hole does as well on the oxides, but gives no separate first peak in the hydroxide. The heights weren't checked, and we found no measured spectrum of a film like these or of a defect. Sites with no such form, which can be most of them, give no value. Two sites that lead to one form count once, and a quantity is over those that have it in all its methods. The methods share their atoms, so they can agree on a difference that is only the sample's scatter."], "members": [{"member": "In:Ga:Zn = 0:1:1, cooled at 10 K/ps", "note": "Over 32 values, with a standard error of about 0.07. In 12, the form leaves a lasting rearrangement of the film. In 2, the form lies over another that a wider search found at its site.", "r²SCAN, whole hole": 1.7, "r²SCAN, half a hole": 1.92, "LAK, whole hole": 1.77}, {"member": "In:Ga:Zn = 1:1:1, cooled at 10 K/ps", "note": "Over 66 values, with a standard error of about 0.05. In 13, the form lies over another that a wider search found at its site. In 21, the form leaves a lasting rearrangement of the film. In 1, the form relaxes to another structure in HSE06.", "r²SCAN, whole hole": 1.86, "r²SCAN, half a hole": 2.02, "LAK, whole hole": 1.94}, {"member": "In:Ga:Zn = 2:1:1, cooled at 10 K/ps", "note": "Over 33 values, with a standard error of about 0.06. In 7, the form leaves a lasting rearrangement of the film. In 1, the form relaxes to another structure in HSE06. In 4, the form lies over another that a wider search found at its site.", "r²SCAN, whole hole": 1.87, "r²SCAN, half a hole": 2.05, "LAK, whole hole": 1.94}, {"member": "In:Ga:Zn = 3:1:1, cooled at 10 K/ps", "note": "Over 32 values, with a standard error of about 0.06. In 3, the form lies over another that a wider search found at its site. In 5, the form leaves a lasting rearrangement of the film. In 1, the form relaxes to another structure in HSE06.", "r²SCAN, whole hole": 1.9, "r²SCAN, half a hole": 2.07, "LAK, whole hole": 1.98}, {"member": "In:Ga:Zn = 4:1:1, cooled at 10 K/ps", "note": "Over 30 values, with a standard error of about 0.07. In 8, the form leaves a lasting rearrangement of the film. In 3, the form relaxes to another structure in HSE06. In 6, the form lies over another that a wider search found at its site.", "r²SCAN, whole hole": 1.88, "r²SCAN, half a hole": 2.01, "LAK, whole hole": 1.96}, {"member": "In:Ga:Zn = 10:1:1, cooled at 30 K/ps", "note": "Over 28 values, with a standard error of about 0.07. In 11, the form leaves a lasting rearrangement of the film. In 3, the form relaxes to another structure in HSE06. In 4, the form lies over another that a wider search found at its site.", "r²SCAN, whole hole": 2.0, "r²SCAN, half a hole": 2.18, "LAK, whole hole": 2.09}], "agreement": {"margin": 0.1, "all methods": {"on_each_member's_sign": {"agree": 6, "disagree": 0}, "on_each_pair's_order": {"agree": 6, "disagree": 0, "too_close_to_tell": 9}}, "r²SCAN, half a hole against r²SCAN, whole hole": {"on_each_member's_sign": {"agree": 6, "disagree": 0}, "on_each_pair's_order": {"agree": 6, "disagree": 0, "too_close_to_tell": 9}, "mean_difference": 0.173, "mean_absolute_difference_as_percent_of_the_mean_size": 9.3, "mean_absolute_difference_in_changes_between_members_as_percent_of_their_mean_size": 31.9}, "LAK, whole hole against r²SCAN, whole hole": {"on_each_member's_sign": {"agree": 6, "disagree": 0}, "on_each_pair's_order": {"agree": 8, "disagree": 0, "too_close_to_tell": 7}, "mean_difference": 0.0783, "mean_absolute_difference_as_percent_of_the_mean_size": 4.2, "mean_absolute_difference_in_changes_between_members_as_percent_of_their_mean_size": 8.0}}}, {"quantity": "the mean over a film of the change from the perfect film in the mean energy of a hydroxyl's O at charge +1, in eV", "methods_and_checks": ["Plane-wave PAW DFT in VASP 6.6.1, with the potentials In_d, Ga_d_GW, Zn, O and H, at 450 eV, in a periodic amorphous cell of about 72 metal atoms, made self-consistent at the one k-point (¼, ¼, ¼). Each run begins with a rough one in PBEsol, which in a charged cell gives a BRMIX warning, as it starts from neutral atoms. Every run is a single point at a structure that r²SCAN relaxed in our DFT code, in a cell that a learned potential had quenched. A defect's structure is a minimum from a search about one site. It needn't be the lowest there, nor its charge the stable one. The cell has one defect for about 100 O, and a uniform background cancels any charge. Its O are matched to the perfect film's by the least movement, which also names any vacant site, and a distance from the defect is from the nearest of that site and its H. The O K edge is the absorption of X-rays by one O's 1s electron, in the dipole approximation, as the mean of three polarisations. The cell is made self-consistent, without spin, with a whole 1s electron or half of one taken from that O and from the cell, in the meta-GGA r²SCAN or LAK. With that density held, the empty levels are found at four special k-points. A line's energy is its level, plus the cost in total energy of the whole hole in the same functional, plus one constant for each method, which puts crystalline ZnO's highest peak at 537.6 eV, the median of seven published spectra, which span 1.1 eV. Lines are Gaussians, 1 eV wide at half height, and there are no vibrations or excitations of a second electron. Everything is for 528 to 548 eV. The edge is where the cross-section first reaches 0.25 Mb, the mean energy is weighted by it, and a peak is a maximum that stands out by 3% of the highest. An initial-state shift is the depth of r²SCAN's 1s level with no hole, less the mean in the perfect cell. For that, the levels of the half of the atoms that lie furthest from the defect are aligned with the perfect cell's. The O is the hydroxyl's, or at a vacancy the one within 4 Å whose level the vacancy changes most, up or down. It's compared with the O at the same site of the perfect film. A film's spectrum would be the mean over all its O. The initial-state shifts aren't corrected for the charged defect's periodic images or background. In, Ga and Zn count as bonded to O within 2.65, 2.35 and 2.5 Å, and to H within 2.45, 2.2 and 2.25, and H to O within 1.3. At three sites in r²SCAN with a whole hole, a 3×3×3 mesh in place of the four k-points changed the cross-section by 1% on average, and moved the edge and peaks by at most 0.1 eV, though a faint peak can come or go. No larger cell was tried, and no second code has repeated a spectrum. Six measured peaks of crystalline β-Ga₂O₃, In₂O₃ and Mg(OH)₂ were compared with our nearest ones. On the scale that we had fixed beforehand, from the highest peaks of ZnO and MgO, r²SCAN's with a whole hole were 1.0 eV off on average, or 30% of the peaks' spacing, which misses our bar of 15%. That matched different peaks of MgO, so after seeing the spectra we set the scale here on ZnO alone. On it the miss is 0.5 eV (15%) with a whole hole in either functional, which is no fresh test. Half a hole does as well on the oxides, but gives no separate first peak in the hydroxide. The heights weren't checked, and we found no measured spectrum of a film like these or of a defect. Sites with no such form, which can be most of them, give no value. Two sites that lead to one form count once, and a quantity is over those that have it in all its methods. The methods share their atoms, so they can agree on a difference that is only the sample's scatter."], "members": [{"member": "In:Ga:Zn = 0:1:1, cooled at 10 K/ps", "note": "Over 32 values, with a standard error of about 0.04. In 12, the form leaves a lasting rearrangement of the film. In 2, the form lies over another that a wider search found at its site.", "r²SCAN, whole hole": 0.88, "r²SCAN, half a hole": 1.3, "LAK, whole hole": 0.91}, {"member": "In:Ga:Zn = 1:1:1, cooled at 10 K/ps", "note": "Over 66 values, with a standard error of about 0.02. In 13, the form lies over another that a wider search found at its site. In 21, the form leaves a lasting rearrangement of the film. In 1, the form relaxes to another structure in HSE06.", "r²SCAN, whole hole": 0.87, "r²SCAN, half a hole": 1.33, "LAK, whole hole": 0.9}, {"member": "In:Ga:Zn = 2:1:1, cooled at 10 K/ps", "note": "Over 33 values, with a standard error of about 0.03. In 7, the form leaves a lasting rearrangement of the film. In 1, the form relaxes to another structure in HSE06. In 4, the form lies over another that a wider search found at its site.", "r²SCAN, whole hole": 0.97, "r²SCAN, half a hole": 1.42, "LAK, whole hole": 0.99}, {"member": "In:Ga:Zn = 3:1:1, cooled at 10 K/ps", "note": "Over 32 values, with a standard error of about 0.04. In 3, the form lies over another that a wider search found at its site. In 5, the form leaves a lasting rearrangement of the film. In 1, the form relaxes to another structure in HSE06.", "r²SCAN, whole hole": 0.98, "r²SCAN, half a hole": 1.45, "LAK, whole hole": 1.0}, {"member": "In:Ga:Zn = 4:1:1, cooled at 10 K/ps", "note": "Over 30 values, with a standard error of about 0.04. In 8, the form leaves a lasting rearrangement of the film. In 3, the form relaxes to another structure in HSE06. In 6, the form lies over another that a wider search found at its site.", "r²SCAN, whole hole": 1.0, "r²SCAN, half a hole": 1.46, "LAK, whole hole": 1.03}, {"member": "In:Ga:Zn = 10:1:1, cooled at 30 K/ps", "note": "Over 28 values, with a standard error of about 0.04. In 11, the form leaves a lasting rearrangement of the film. In 3, the form relaxes to another structure in HSE06. In 4, the form lies over another that a wider search found at its site.", "r²SCAN, whole hole": 1.01, "r²SCAN, half a hole": 1.51, "LAK, whole hole": 1.02}], "agreement": {"margin": 0.06, "all methods": {"on_each_member's_sign": {"agree": 6, "disagree": 0}, "on_each_pair's_order": {"agree": 8, "disagree": 0, "too_close_to_tell": 7}}, "r²SCAN, half a hole against r²SCAN, whole hole": {"on_each_member's_sign": {"agree": 6, "disagree": 0}, "on_each_pair's_order": {"agree": 8, "disagree": 0, "too_close_to_tell": 7}, "mean_difference": 0.46, "mean_absolute_difference_as_percent_of_the_mean_size": 48.3, "mean_absolute_difference_in_changes_between_members_as_percent_of_their_mean_size": 43.0}, "LAK, whole hole against r²SCAN, whole hole": {"on_each_member's_sign": {"agree": 6, "disagree": 0}, "on_each_pair's_order": {"agree": 8, "disagree": 0, "too_close_to_tell": 7}, "mean_difference": 0.0233, "mean_absolute_difference_as_percent_of_the_mean_size": 2.5, "mean_absolute_difference_in_changes_between_members_as_percent_of_their_mean_size": 13.1}}}, {"quantity": "the mean over a film of the edge of a hydroxyl's O at charge +1, in eV", "methods_and_checks": ["Plane-wave PAW DFT in VASP 6.6.1, with the potentials In_d, Ga_d_GW, Zn, O and H, at 450 eV, in a periodic amorphous cell of about 72 metal atoms, made self-consistent at the one k-point (¼, ¼, ¼). Each run begins with a rough one in PBEsol, which in a charged cell gives a BRMIX warning, as it starts from neutral atoms. Every run is a single point at a structure that r²SCAN relaxed in our DFT code, in a cell that a learned potential had quenched. A defect's structure is a minimum from a search about one site. It needn't be the lowest there, nor its charge the stable one. The cell has one defect for about 100 O, and a uniform background cancels any charge. Its O are matched to the perfect film's by the least movement, which also names any vacant site, and a distance from the defect is from the nearest of that site and its H. The O K edge is the absorption of X-rays by one O's 1s electron, in the dipole approximation, as the mean of three polarisations. The cell is made self-consistent, without spin, with a whole 1s electron or half of one taken from that O and from the cell, in the meta-GGA r²SCAN or LAK. With that density held, the empty levels are found at four special k-points. A line's energy is its level, plus the cost in total energy of the whole hole in the same functional, plus one constant for each method, which puts crystalline ZnO's highest peak at 537.6 eV, the median of seven published spectra, which span 1.1 eV. Lines are Gaussians, 1 eV wide at half height, and there are no vibrations or excitations of a second electron. Everything is for 528 to 548 eV. The edge is where the cross-section first reaches 0.25 Mb, the mean energy is weighted by it, and a peak is a maximum that stands out by 3% of the highest. An initial-state shift is the depth of r²SCAN's 1s level with no hole, less the mean in the perfect cell. For that, the levels of the half of the atoms that lie furthest from the defect are aligned with the perfect cell's. The O is the hydroxyl's, or at a vacancy the one within 4 Å whose level the vacancy changes most, up or down. It's compared with the O at the same site of the perfect film. A film's spectrum would be the mean over all its O. The initial-state shifts aren't corrected for the charged defect's periodic images or background. In, Ga and Zn count as bonded to O within 2.65, 2.35 and 2.5 Å, and to H within 2.45, 2.2 and 2.25, and H to O within 1.3. At three sites in r²SCAN with a whole hole, a 3×3×3 mesh in place of the four k-points changed the cross-section by 1% on average, and moved the edge and peaks by at most 0.1 eV, though a faint peak can come or go. No larger cell was tried, and no second code has repeated a spectrum. Six measured peaks of crystalline β-Ga₂O₃, In₂O₃ and Mg(OH)₂ were compared with our nearest ones. On the scale that we had fixed beforehand, from the highest peaks of ZnO and MgO, r²SCAN's with a whole hole were 1.0 eV off on average, or 30% of the peaks' spacing, which misses our bar of 15%. That matched different peaks of MgO, so after seeing the spectra we set the scale here on ZnO alone. On it the miss is 0.5 eV (15%) with a whole hole in either functional, which is no fresh test. Half a hole does as well on the oxides, but gives no separate first peak in the hydroxide. The heights weren't checked, and we found no measured spectrum of a film like these or of a defect. Sites with no such form, which can be most of them, give no value. Two sites that lead to one form count once, and a quantity is over those that have it in all its methods. The methods share their atoms, so they can agree on a difference that is only the sample's scatter."], "members": [{"member": "In:Ga:Zn = 0:1:1, cooled at 10 K/ps", "note": "Over 32 values, with a standard error of about 0.06. In 12, the form leaves a lasting rearrangement of the film. In 2, the form lies over another that a wider search found at its site.", "r²SCAN, whole hole": 533.89, "r²SCAN, half a hole": 534.1, "LAK, whole hole": 533.86}, {"member": "In:Ga:Zn = 1:1:1, cooled at 10 K/ps", "note": "Over 66 values, with a standard error of about 0.05. In 13, the form lies over another that a wider search found at its site. In 21, the form leaves a lasting rearrangement of the film. In 1, the form relaxes to another structure in HSE06.", "r²SCAN, whole hole": 533.57, "r²SCAN, half a hole": 533.67, "LAK, whole hole": 533.59}, {"member": "In:Ga:Zn = 2:1:1, cooled at 10 K/ps", "note": "Over 33 values, with a standard error of about 0.08. In 7, the form leaves a lasting rearrangement of the film. In 1, the form relaxes to another structure in HSE06. In 4, the form lies over another that a wider search found at its site.", "r²SCAN, whole hole": 533.49, "r²SCAN, half a hole": 533.58, "LAK, whole hole": 533.51}, {"member": "In:Ga:Zn = 3:1:1, cooled at 10 K/ps", "note": "Over 32 values, with a standard error of about 0.07. In 3, the form lies over another that a wider search found at its site. In 5, the form leaves a lasting rearrangement of the film. In 1, the form relaxes to another structure in HSE06.", "r²SCAN, whole hole": 533.3, "r²SCAN, half a hole": 533.34, "LAK, whole hole": 533.33}, {"member": "In:Ga:Zn = 4:1:1, cooled at 10 K/ps", "note": "Over 30 values, with a standard error of about 0.07. In 8, the form leaves a lasting rearrangement of the film. In 3, the form relaxes to another structure in HSE06. In 6, the form lies over another that a wider search found at its site.", "r²SCAN, whole hole": 533.28, "r²SCAN, half a hole": 533.28, "LAK, whole hole": 533.31}, {"member": "In:Ga:Zn = 10:1:1, cooled at 30 K/ps", "note": "Over 28 values, with a standard error of about 0.06. In 11, the form leaves a lasting rearrangement of the film. In 3, the form relaxes to another structure in HSE06. In 4, the form lies over another that a wider search found at its site.", "r²SCAN, whole hole": 533.27, "r²SCAN, half a hole": 533.32, "LAK, whole hole": 533.31}], "agreement": {"margin": 0.12, "all methods": {"on_each_member's_sign": {"agree": 6, "disagree": 0}, "on_each_pair's_order": {"agree": 11, "disagree": 0, "too_close_to_tell": 4}}, "r²SCAN, half a hole against r²SCAN, whole hole": {"on_each_member's_sign": {"agree": 6, "disagree": 0}, "on_each_pair's_order": {"agree": 11, "disagree": 0, "too_close_to_tell": 4}, "mean_difference": 0.0817, "mean_absolute_difference_as_percent_of_the_mean_size": 0.0, "mean_absolute_difference_in_changes_between_members_as_percent_of_their_mean_size": 30.5}, "LAK, whole hole against r²SCAN, whole hole": {"on_each_member's_sign": {"agree": 6, "disagree": 0}, "on_each_pair's_order": {"agree": 11, "disagree": 0, "too_close_to_tell": 4}, "mean_difference": 0.0183, "mean_absolute_difference_as_percent_of_the_mean_size": 0.0, "mean_absolute_difference_in_changes_between_members_as_percent_of_their_mean_size": 9.4}}}, {"quantity": "the mean over a film of the mean energy of a hydroxyl's O at charge +1, in eV", "methods_and_checks": ["Plane-wave PAW DFT in VASP 6.6.1, with the potentials In_d, Ga_d_GW, Zn, O and H, at 450 eV, in a periodic amorphous cell of about 72 metal atoms, made self-consistent at the one k-point (¼, ¼, ¼). Each run begins with a rough one in PBEsol, which in a charged cell gives a BRMIX warning, as it starts from neutral atoms. Every run is a single point at a structure that r²SCAN relaxed in our DFT code, in a cell that a learned potential had quenched. A defect's structure is a minimum from a search about one site. It needn't be the lowest there, nor its charge the stable one. The cell has one defect for about 100 O, and a uniform background cancels any charge. Its O are matched to the perfect film's by the least movement, which also names any vacant site, and a distance from the defect is from the nearest of that site and its H. The O K edge is the absorption of X-rays by one O's 1s electron, in the dipole approximation, as the mean of three polarisations. The cell is made self-consistent, without spin, with a whole 1s electron or half of one taken from that O and from the cell, in the meta-GGA r²SCAN or LAK. With that density held, the empty levels are found at four special k-points. A line's energy is its level, plus the cost in total energy of the whole hole in the same functional, plus one constant for each method, which puts crystalline ZnO's highest peak at 537.6 eV, the median of seven published spectra, which span 1.1 eV. Lines are Gaussians, 1 eV wide at half height, and there are no vibrations or excitations of a second electron. Everything is for 528 to 548 eV. The edge is where the cross-section first reaches 0.25 Mb, the mean energy is weighted by it, and a peak is a maximum that stands out by 3% of the highest. An initial-state shift is the depth of r²SCAN's 1s level with no hole, less the mean in the perfect cell. For that, the levels of the half of the atoms that lie furthest from the defect are aligned with the perfect cell's. The O is the hydroxyl's, or at a vacancy the one within 4 Å whose level the vacancy changes most, up or down. It's compared with the O at the same site of the perfect film. A film's spectrum would be the mean over all its O. The initial-state shifts aren't corrected for the charged defect's periodic images or background. In, Ga and Zn count as bonded to O within 2.65, 2.35 and 2.5 Å, and to H within 2.45, 2.2 and 2.25, and H to O within 1.3. At three sites in r²SCAN with a whole hole, a 3×3×3 mesh in place of the four k-points changed the cross-section by 1% on average, and moved the edge and peaks by at most 0.1 eV, though a faint peak can come or go. No larger cell was tried, and no second code has repeated a spectrum. Six measured peaks of crystalline β-Ga₂O₃, In₂O₃ and Mg(OH)₂ were compared with our nearest ones. On the scale that we had fixed beforehand, from the highest peaks of ZnO and MgO, r²SCAN's with a whole hole were 1.0 eV off on average, or 30% of the peaks' spacing, which misses our bar of 15%. That matched different peaks of MgO, so after seeing the spectra we set the scale here on ZnO alone. On it the miss is 0.5 eV (15%) with a whole hole in either functional, which is no fresh test. Half a hole does as well on the oxides, but gives no separate first peak in the hydroxide. The heights weren't checked, and we found no measured spectrum of a film like these or of a defect. Sites with no such form, which can be most of them, give no value. Two sites that lead to one form count once, and a quantity is over those that have it in all its methods. The methods share their atoms, so they can agree on a difference that is only the sample's scatter."], "members": [{"member": "In:Ga:Zn = 0:1:1, cooled at 10 K/ps", "note": "Over 32 values, with a standard error of about 0.05. In 12, the form leaves a lasting rearrangement of the film. In 2, the form lies over another that a wider search found at its site.", "r²SCAN, whole hole": 539.51, "r²SCAN, half a hole": 540.3, "LAK, whole hole": 539.49}, {"member": "In:Ga:Zn = 1:1:1, cooled at 10 K/ps", "note": "Over 66 values, with a standard error of about 0.03. In 13, the form lies over another that a wider search found at its site. In 21, the form leaves a lasting rearrangement of the film. In 1, the form relaxes to another structure in HSE06.", "r²SCAN, whole hole": 539.43, "r²SCAN, half a hole": 540.14, "LAK, whole hole": 539.41}, {"member": "In:Ga:Zn = 2:1:1, cooled at 10 K/ps", "note": "Over 33 values, with a standard error of about 0.06. In 7, the form leaves a lasting rearrangement of the film. In 1, the form relaxes to another structure in HSE06. In 4, the form lies over another that a wider search found at its site.", "r²SCAN, whole hole": 539.36, "r²SCAN, half a hole": 540.03, "LAK, whole hole": 539.35}, {"member": "In:Ga:Zn = 3:1:1, cooled at 10 K/ps", "note": "Over 32 values, with a standard error of about 0.05. In 3, the form lies over another that a wider search found at its site. In 5, the form leaves a lasting rearrangement of the film. In 1, the form relaxes to another structure in HSE06.", "r²SCAN, whole hole": 539.33, "r²SCAN, half a hole": 539.96, "LAK, whole hole": 539.32}, {"member": "In:Ga:Zn = 4:1:1, cooled at 10 K/ps", "note": "Over 30 values, with a standard error of about 0.05. In 8, the form leaves a lasting rearrangement of the film. In 3, the form relaxes to another structure in HSE06. In 6, the form lies over another that a wider search found at its site.", "r²SCAN, whole hole": 539.32, "r²SCAN, half a hole": 539.94, "LAK, whole hole": 539.32}, {"member": "In:Ga:Zn = 10:1:1, cooled at 30 K/ps", "note": "Over 28 values, with a standard error of about 0.06. In 11, the form leaves a lasting rearrangement of the film. In 3, the form relaxes to another structure in HSE06. In 4, the form lies over another that a wider search found at its site.", "r²SCAN, whole hole": 539.29, "r²SCAN, half a hole": 539.92, "LAK, whole hole": 539.29}], "agreement": {"margin": 0.08, "all methods": {"on_each_member's_sign": {"agree": 6, "disagree": 0}, "on_each_pair's_order": {"agree": 7, "disagree": 0, "too_close_to_tell": 8}}, "r²SCAN, half a hole against r²SCAN, whole hole": {"on_each_member's_sign": {"agree": 6, "disagree": 0}, "on_each_pair's_order": {"agree": 7, "disagree": 0, "too_close_to_tell": 8}, "mean_difference": 0.675, "mean_absolute_difference_as_percent_of_the_mean_size": 0.1, "mean_absolute_difference_in_changes_between_members_as_percent_of_their_mean_size": 77.4}, "LAK, whole hole against r²SCAN, whole hole": {"on_each_member's_sign": {"agree": 6, "disagree": 0}, "on_each_pair's_order": {"agree": 7, "disagree": 0, "too_close_to_tell": 8}, "mean_difference": -0.01, "mean_absolute_difference_as_percent_of_the_mean_size": 0.0, "mean_absolute_difference_in_changes_between_members_as_percent_of_their_mean_size": 11.0}}}]}